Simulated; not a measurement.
{"title": "A matched pair for the selective deposition of HfO₂: Hf(OiPr)₄, with no inhibitor, on Cu(111) and on Ta₂O₅", "precursor": "Hf(OiPr)₄ [tetraisopropoxohafnium]", "series": ["Selective deposition: each precursor, with no inhibitor, on two surfaces. The first is bare Cu(111), and the second is amorphous Ta₂O₅ with 4.7 OH per nm²", "Selective deposition: Hf(OiPr)₄ [tetraisopropoxohafnium], with no inhibitor, on two surfaces. The first is bare Cu(111), and the second is each member in turn"], "method": "Plane-wave PAW DFT, on periodic slabs. Learned potentials quenched any glass and proposed the poses and paths, and r²SCAN+rVV10 refined the lowest, so it gives the structures, bond lengths and charges. The other functionals' energies are single points on those structures, with hybrids only where the slab has a gap. A lower pose or path may exist, and only a few sorts of first reaction were searched.", "known_errors": "Such calculations failed our test of whether they predict a measured selectivity. A kinetic rule, which we fixed beforehand, turned their energies into a call of growth on one surface, on the other, or with no selectivity. It was right for 22 of 50 published cases (44%), where always saying “no selectivity” is right for 25. Of the 25 selective cases it got 6 and had 3 backwards, and it called 9 of the other 25 selective. Where all the functionals agreed it was right for 19 of 38. On 24 further cases it got 11, as does that same guess. This tests the slabs, the energies and that rule together, and says nothing of any one energy's accuracy. The simpler comparisons of rates that are given here weren't tested themselves, and neither they nor the methods' agreement should be read as a forecast of whether or where a film grows. Each surface is one small, ideal patch, which is taken to stay as it is. A rate is that of the most reactive site that was found, however scarce, so a face with few such sites can seem as reactive as one with many. Steps, grain boundaries, dirt, later reactions, the precursor's decomposition in the gas and the growth of nuclei are left out, so a ratio of first steps' rates isn't a film's selectivity. This method's transition states missed our check against measurements: r²SCAN+rVV10 put 18 of 19, mostly of small molecules on silicon and metals, lower against the gas than experiments do, and was off by 0.38 eV on average (76% of their mean size, or 3.7 decades in a rate at 250 °C), and rev-vdW-DF2 by 0.30 eV (59%). A second check judged r²SCAN+rVV10's mean errors by pass marks that we fixed beforehand. Its measurements are mostly of small molecules, and its desorptions mostly of weakly bound ones, near 200 K. The 55 free-energy barriers to desorption from metals were 22% off, mostly too high, which passes, but is no better than guessing one value for all (rev-vdW-DF2 was 30% off, mostly too low, and misses). Without Au and Ag r²SCAN+rVV10's error is 32%, which would miss. The 31 on bare oxides and graphite were 18% off, which passes (rev-vdW-DF2 was 29% off, and misses). The 20 prefactors of desorption were 1.5 decades off, mostly too high, which only just passes, but is no better than guessing one value for all. The 16 free-energy barriers to a first reaction on metals were 26% off, mostly too low, which misses (rev-vdW-DF2 was 26% off, mostly too low, and misses). The 14 free-energy barriers to a layer's decomposition on metals were 51% off, mostly too high, which misses, and is no better than guessing one value for all (rev-vdW-DF2 was 50% off, and misses). The worst was four times too high, in a perfect layer that left its fragments no free site, and 3 more layers gave no value. The 10 chances that a precursor reacts at a collision were 4.2 decades off, too high in 8, which misses, and is no better than guessing one value for all (rev-vdW-DF2 was 4.0 decades off, too high in 8, and misses). About half of those references are our estimates from the dose that saturates a face, whereas the calculation is for its best site. The 12 chances that H₂ or CH₄ reacts at a collision with a metal were 1.6 decades off, too high in 12, which passes (rev-vdW-DF2 was 1.0 decades off, too high in 10, and passes). The 43 full layers' densities were 27% off, which misses. On metals the outcome was right for 42 of 43 molecules that react on heating, and 18 of 27 that leave whole, which misses. Another 5 of its slowest cases hadn't ended. No rate was checked for a precursor of Mo, Ru or Hf, on a native oxide, or for any precursor on a layer. The Ta₂O₅ slab isn't in its lowest form. The values here count from the slab as it was prepared, unless they say otherwise.", "definitions": "Energies are electronic ones, in eV, with no zero-point term. A binding energy, a top and a reaction energy count from the surface and the molecule apart, and are negative where they lie lower. A reaction's top is its highest saddle, or what stands in for one, and its products may lie higher still. Its barrier is that top above the whole molecule's bound state, as it's given. No barrier was searched between that state and the gas or a path's start, so the desorption barrier is taken as the binding's size. A reaction's values are those of the site where its path was followed, and its product may lie lower at another. A table of the fastest reaction's rates takes each method's own fastest at each temperature. A star marks what is bound to the surface, and ·H a molecule or ligand that has taken up a hydrogen.", "rates": {"about": "Rates are by transition-state theory, from each named method's energies on r²SCAN+rVV10's structures, with a value for each temperature. The spread is the range of the methods' logarithms. rev-vdW-DF2 and optB88-vdW are close kin, so their agreement shows little. Gases are ideal, with their translation, rigid rotation, symmetry number and spin. Calculated vibrations are r²SCAN+rVV10's harmonic ones, of the whole molecule and of the surface's light atoms that it engages. A small imaginary one counts as real, and any under 50 cm⁻¹ is raised to that. Estimated vibrations come from a rule of ours, which turns a gas's rigid motions into soft vibrations and is fitted to calculated ones, so their prefactors are only typical ones. On 919 calculated states, most of them outside that fit, it misses the free energy's thermal part by 12% on average (about 13-fold in a rate at 280 °C), and by far more with bulky ligands, so it's shifted to match a like calculated state where there is one. Every site is taken to cover 0.2 nm², to match the calculated one, to ignore its neighbours and to trap each molecule that strikes it while it's empty. Desorption follows from that by detailed balance. “At once” marks a constant over kT/h, about 10¹³ s⁻¹, where this theory fails and no spread is given. A reaction's rate is how fast an unreacted site is converted for good, if that were its only reaction. A product can fall back until its by-product leaves, or until a further step uses it up, which is assumed to take a second. Only the time that a site spends unreacted is counted, so a rate can exceed that step's. An H atom that splits off an arriving molecule on a metal is assumed not to return. The rate includes the wait for a molecule, so it can't exceed the collisions, and methods that all reach that limit may still differ on the barrier. Tunnelling, other conformers and a weakly bound molecule's free gliding are left out, so the spread isn't the whole error. These are single steps on an ideal face, and not rates of growth.", "celsius": [150, 250, 350], "pressures_Pa": {"precursor": 10}}, "surfaces": {"Cu(111)": {"is": "bare Cu(111)", "work_function_eV": {"r²SCAN+rVV10": 4.94}}, "Ta₂O₅": {"is": "amorphous Ta₂O₅ with 4.7 OH per nm²", "note": "This is one patch of 1.3 nm² of one glass, whose sites differ from each other and from other patches'.", "slab's_band_edges_from_the_vacuum_eV": {"r²SCAN+rVV10": {"highest_filled": -6.63, "lowest_empty": -2.87}, "HSE06-D3(BJ)": {"highest_filled": -7.41, "lowest_empty": -2.54}}}}, "precursor_on_the_clean_surfaces": {"Cu(111)": {"cell": "1.48 nm², 108 atoms before the gas, 3×3 k-points and 540 eV", "whole_molecule": {"held_by": "2 bonds between its O and the face's Cu and 3 bonds between its Hf and the face's Cu", "shortest_distances_Å": {"its O to the face's Cu": 2.12, "its Hf to the face's Cu": 3.16}, "its_most_stretched_bond": "Hf–O, by 4%", "bader_charge_of_the_bound_molecule_e": -0.06, "binding_energy_eV": {"r²SCAN+rVV10": -1.99, "rev-vdW-DF2": -1.39, "optB88-vdW": -1.7, "spread": "0.60 eV (30%)"}, "vibrations": "calculated", "desorption": {"log10_prefactor_per_second_at_250_C": 19.8, "log10_rate_constant_per_second": {"r²SCAN+rVV10": [-3.6, 0.9, 3.9], "rev-vdW-DF2": [3.6, 6.7, 8.8], "optB88-vdW": [-0.1, 3.7, 6.2], "spread": [7.2, 5.8, 4.9]}}}, "fastest_reaction_by_r²SCAN+rVV10_at_250_C": {"equation": "Hf(OiPr)₄ → C₁₂H₂₇HfO₄* + H*, by C–H scission", "doubts": ["Some of these results are doubtful; see the notes after them."], "sort": "scission of one of its C–H bonds", "lengths_at_its_top_Å": {"C–H, parting": 1.74}, "bader_charge_of_the_gas's_atoms_at_its_end_e": 0.19, "barrier_eV": {"r²SCAN+rVV10": 0.97, "rev-vdW-DF2": 0.99, "optB88-vdW": 1.01, "spread": "0.04 eV (4%)"}, "top_eV": {"r²SCAN+rVV10": -1.02, "rev-vdW-DF2": -0.4, "optB88-vdW": -0.69, "spread": "0.62 eV (61%)"}, "reaction_energy_eV": {"r²SCAN+rVV10": -1.32, "rev-vdW-DF2": -0.68, "optB88-vdW": -0.97, "spread": "0.64 eV (48%)"}, "vibrations": "calculated", "log10_prefactor_per_second_at_250_C": 12.4, "notes_on_the_results": {"doubts": ["By r²SCAN+rVV10 at 250 °C its H could return within a second, so its rate holds only if that H is carried off."]}}, "log10_rate_of_the_fastest_reaction_per_site_per_second": {"r²SCAN+rVV10": [2.7, 3.9, 4.0], "rev-vdW-DF2": [2.3, 1.7, 0.9], "optB88-vdW": [2.2, 3.7, 3.2], "spread": [0.5, 2.2, 3.1]}, "other_reactions": [{"equation": "Hf(OiPr)₄ → Hf(OiPr)₃* + OiPr*", "r²SCAN+rVV10": {"top_eV": -1.44, "reaction_energy_eV": -1.75}, "notes_on_the_results": {"doubts": ["At 250 °C its product mostly falls back."]}}]}, "Ta₂O₅": {"cell": "1.27 nm², 102 atoms before the gas, 1×1 k-points and 540 eV", "doubts": ["Some of these results are doubtful; see the notes after them."], "whole_molecule": {"held_by": "2 bonds between its O and the face's Ta, 2 bonds between its Hf and the face's O and 1 hydrogen bond between its O and the face's H", "shortest_distances_Å": {"its O to the face's Ta": 2.01, "its Hf to the face's O": 2.16, "its O to the face's H": 1.97}, "its_most_stretched_bond": "Hf–O, by 21%", "bader_charge_of_the_bound_molecule_e": 0.19, "binding_energy_eV": {"r²SCAN+rVV10": -3.01, "rev-vdW-DF2": -2.37, "optB88-vdW": -2.99, "HSE06-D3(BJ)": -2.86, "ωB97M-V": -3.23, "spread": "0.86 eV (29%)"}, "vibrations": "calculated", "desorption": {"log10_prefactor_per_second_at_250_C": 25.0, "log10_rate_constant_per_second": {"r²SCAN+rVV10": [-9.2, -2.7, 1.8], "rev-vdW-DF2": [-1.7, 3.4, 6.9], "optB88-vdW": [-9.0, -2.5, 1.9], "HSE06-D3(BJ)": [-7.5, -1.3, 2.9], "ωB97M-V": [-11.9, -4.8, -0.1], "spread": [10.2, 8.2, 7.0]}}}, "fastest_reaction_by_r²SCAN+rVV10_at_250_C": {"equation": "O–H* + Hf(OiPr)₄ → O–Hf(OiPr)₃* + iPrOH", "doubts": ["Some of these results are doubtful; see the notes after them."], "sort": "exchange of its OiPr with the face's O–H", "reaction_energy_with_the_by_product_in_the_gas_eV": {"r²SCAN+rVV10": -1.54, "rev-vdW-DF2": -1.32, "optB88-vdW": -1.65, "HSE06-D3(BJ)": -1.68, "ωB97M-V": -1.56, "spread": "0.36 eV (23%)"}, "the_same_with_the_product_settled_to_a_lower_form_which_the_rates_do_not_use_eV": {"r²SCAN+rVV10": -2.29, "rev-vdW-DF2": -1.96, "optB88-vdW": -2.3, "HSE06-D3(BJ)": -2.32, "ωB97M-V": -2.32, "spread": "0.36 eV (16%)"}, "desorption_barrier_of_the_by_product_eV": {"r²SCAN+rVV10": 0.62, "rev-vdW-DF2": 0.54, "optB88-vdW": 0.68, "HSE06-D3(BJ)": 0.63, "ωB97M-V": 0.63, "spread": "0.14 eV (23%)"}, "vibrations": "calculated", "notes_on_the_results": {"doubts": ["No barrier was found on the path to its product, so its rate is an upper limit.", "On its path the molecule comes near its periodic image, so the values include that contact."]}}, "log10_rate_of_the_fastest_reaction_per_site_per_second": {"r²SCAN+rVV10": [4.1, 4.1, 4.0], "rev-vdW-DF2": [4.1, 4.1, 4.0], "optB88-vdW": [4.1, 4.1, 4.0], "HSE06-D3(BJ)": [4.1, 4.1, 4.0], "ωB97M-V": [2.6, 4.0, 4.0], "spread": [1.5, 0.1, 0.0]}, "other_reactions": [{"equation": "Hf(OiPr)₄ → Hf(OiPr)₃* + OiPr*", "doubts": ["Some of these results are doubtful; see the notes after them."], "r²SCAN+rVV10": {"top_eV": -1.93, "reaction_energy_eV": -3.16}, "notes_on_the_results": {"doubts": ["Its saddle is very loose, or another motion's.", "On its path the molecule comes near its periodic image, so the values include that contact."]}}], "notes_on_the_results": {"doubts": ["The bound molecule has a bond far longer than in the gas (Hf–O, by 21%), so it's only loosely called whole."]}}}, "comparison": {"about": "These are calculated steps on ideal slabs, and no forecast of whether or where a film grows, even where the methods agree. A rule that we built on such steps called 22 of 50 published cases of selective deposition rightly (44%), where always saying “no selectivity” gets 25. What follows comes from the same states as the rates above. The precursor's uptake is how often an empty site gains it for at least a second. Where the bound molecule stays that long, every collision is assumed to count, less any that a calculated saddle before that state turns back. Otherwise it's the collisions times the chance of its likeliest reaction that leaves its central atom there. It has a range where a product can fall back or carry that atom off, or where the whole molecule, if it ignored its neighbours, would fill most sites but leaves within a second, as the further step that uses that state up takes a second or no time. Where r²SCAN+rVV10 has a by-product leave within that second, its calculated exit is the further step, and gives no range.", "log10_of_the_precursor's_uptake_on_Cu(111)_over_that_on_Ta₂O₅": {"r²SCAN+rVV10": [0.0, 0.0, 0.0], "rev-vdW-DF2": ["-1.2 to 0.0", "-2.4 to -0.7", "-3.1 to -1.7"], "optB88-vdW": [0.0, -0.1, -0.8], "spread": [1.2, 2.4, 3.1]}, "at_250_C": "By r²SCAN+rVV10, on Cu(111) the precursor is taken up by reacting (Hf(OiPr)₄ → C₁₂H₂₇HfO₄* + H*, by C–H scission), at about 10^4 s⁻¹. On Cu(111) that holds only if the H that it loses doesn't return, which is unlikely unless it reacts further, as the step is uphill in free energy even with that H gone as H₂. On Ta₂O₅ the precursor binds by 3.0 eV and stays, and is assumed to be taken up at every collision, which is an upper limit, as any barrier on its way in is left out. On Ta₂O₅ its bound state already has a bond far longer than in the gas, and so is partly reacted. Its calculated uptake is within tenfold on the two by r²SCAN+rVV10 and optB88-vdW, but left undecided between the two by rev-vdW-DF2. It's over 1 s⁻¹ on both by all 3 methods."}, "run_times": {"about": "Measured hours of all the calculations that this pair draws on, most of which other records share. A card is a GPU.", "programs": ["dft", "dft", "PET-MAD-S 1.6.0", "dft-python", "simple-dftd3 1.7"], "r²SCAN+rVV10": {"core_hours": 2402.08}, "rev-vdW-DF2": {"core_hours": 93.03}, "optB88-vdW": {"core_hours": 110.07}, "HSE06-D3(BJ)": {"core_hours": 22.76, "card_hours": 0.01}, "ωB97M-V": {"core_hours": 119.58, "card_hours": 0.02}, "searches, and other runs": {"core_hours": 436.09, "card_hours": 0.1}}}